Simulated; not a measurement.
{"formula": "Ca2SnSe3", "space_group": "Immm", "property": "Bader charges", "method": {"name": "r²SCAN+rVV10, with Bader's analysis of the density", "program": "our DFT code", "known_error": "In our tests on over 100 crystals, our DFT code's and VASP's mean charges of an element differed by 0.01 e in the median, and by about 0.3 e at most, in perchlorates, where our DFT code's match a calculation with all the electrons."}, "notes": ["A Bader charge is not an oxidation state: in a salt it's usually smaller, and in an alloy it also counts how the atoms share the space.", "Our own script averages the atoms' charges, and gives any maximum of the density on a bond between two like atoms of a non-metal or metalloid to those atoms.", "The values leave out spin–orbit coupling.", "The remaining notes are on the crystal's structure and ground state.", "The gap in r²SCAN+rVV10 is typically 20 to 30% too narrow, by our tests."], "values": {"mean_charges_e": {"Ca": 1.5, "Sn": 0.95, "Se": -1.31}, "mean_basin_volumes_Å3": {"Ca": 14.0, "Sn": 23.3, "Se": 35.7}}, "structure": {"cell": {"a": 4.2, "b": 5.942, "c": 12.692}, "sites": [["Ca", "4i", 0, 0, 0.3346], ["Sn", "2a", 0, 0, 0], ["Se", "2d", 0.5, 0, 0.5], ["Se", "4j", 0.5, 0, 0.1707]], "relaxed_in": "r²SCAN+rVV10", "starting_structure": "a calculated one from the Alexandria database"}, "ground_state": {"method": "r²SCAN+rVV10", "program": "our DFT code", "energy_above_hull_meV_per_atom": 39, "magnetic_order": "none"}, "run_times": {"this_property": ["Our DFT code, r²SCAN+rVV10 single point with Bader charges (6 atoms, 243 k-points): 14 s on 4 vCPUs (AMD EPYC)."]}}